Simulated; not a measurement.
{"material": "amorphous SiO₂/largely crystalline HfO₂ with an oxide layer of 75% Ho and 25% U", "family": "dipole layers between amorphous silica and largely crystalline hafnia", "design": {"dopant": "U", "codopant": "Ho", "share": 75}, "added_cations_1e14_per_cm2": {"Ho": 5.44, "U": 1.81}, "method": "Learned potentials made this structure. NEP89 quenched the two films, and PET-MAD relaxed them, and then, with every mass set to 25 u, melted the middle of the stack at 5000 K, held it at 3200 K for 4.5 ps, cooled it to 1400 K in 9 ps and then to 100 K, and relaxed it. r²SCAN in our DFT code at 500 eV (PAW, Γ point, dipole correction) then relaxed it for up to 12 steps, towards 0.12 eV/Å. Atoms tagged 0 stayed where the potentials put them, and those tagged 2 moved as one body. The undoped stacks' and crystalline oxides' values were calculated beforehand in our DFT code, with the same PAW files. A threshold shift is the vacuum step of a blank, which is the same stack with a layer of HfO₂, less this stack's. The learned potential is poor for open 4f shells, so it melted Y in place of Ho, and only the DFT relaxation tells the two apart. There Ho is trivalent, with its 4f electrons held in the core, so their levels are left out of the gap.", "check_against_measurements": "This method missed its check: for six elements, differences between mean shifts were 0.32 V off, where 0.25 was allowed and predicting no change gives 0.44. That supports a large change's direction, and not its size. The other quantities are unchecked. No measured shift was compared for Ho. No measured shift was compared for U.", "limits": "There is no silicon channel, gate metal or fixed charge, and the layer was put at the interface by hand. The potentials have no explicit long-range electrostatics. PET-MAD's energies favour large dipoles more than r²SCAN's do, so it probably exaggerates differences between layers. The slab's free faces can set its gap. The melt's height is fixed by an assumed volume for each oxide, which the added thickness mostly repeats.", "note": "This is one small glass. Its step scatters from glass to glass by 0.6 to 1.2 V, depending on the layer, so only the mean of many is a prediction. A state's shares are as our DFT code divides it among the atoms, and another division would give other shares.", "caution": "Some of these results are doubtful; see the notes after them.", "zero_of_the_shifts": "The blank only adds HfO₂ to HfO₂, which should shift nothing, yet its vacuum step lies 0.26 ± 0.05 V from that of the stack with no layer, for an unknown cause. So the zero of these shifts is unsure by about that much, and those from the blank were mostly more negative than the measured ones. This layer's mean shift is negative from the blank and positive from the stack with no layer, so the calculation doesn't show which way it moves a threshold.", "threshold_shift_of_all_cells_V": {"mean": -0.225, "standard_error": 0.073, "cells": 126, "mean_from_the_stack_with_no_layer": 0.042}, "r2SCAN": {"vacuum_step_hafnia_less_silica_eV": -2.032, "slab_gap_eV": 1.945, "highest_filled_state_shares": {"Si": 0.01, "O": 0.89, "Hf": 0.01, "U": 0.07, "Ho": 0.02}, "lowest_empty_state_shares": {"Si": 0.0, "O": 0.09, "Hf": 0.0, "U": 0.9, "Ho": 0.0}, "threshold_shift_V": 0.416, "largest_force_left_eV_per_angstrom": 0.971, "dopants": {"Ho": {"effective_coordination_number": 5.42, "oxygen_bond_angstrom": 2.255, "share_of_its_oxygens_on_Si": 0.44, "share_of_its_oxygens_on_Hf": 0.66}, "U": {"effective_coordination_number": 4.79, "oxygen_bond_angstrom": 2.038, "share_of_its_oxygens_on_Si": 0.27, "share_of_its_oxygens_on_Hf": 0.64}}, "Si_O_Si_bridges": 41, "oxygens_on_one_Si": 14, "O_O_bonds": 0}, "structure_from_the_learned_potentials": {"cell_angstrom": [10.5, 10.5, 29.0], "elements": "Si O Si O O O O O O Si O O O O Si Si O Si O Si O O O O Si O Si Si O O Si O O Si Si Si O O O Si O Si O O O Si Si Si Si O O O O O O O O O O O Si Si O O Si O O Si O O O O Hf O O O O O O O O O O O Hf Hf Hf O Hf O O O O O Hf Hf O O Hf O Hf O O O Hf O O O O Hf Hf O O Hf O O O O Hf Hf O O Hf Hf O O Hf O O Hf O O O Hf Hf O O O Hf O Hf O Hf O O U O O U O O O Ho Ho O O O O O O O Ho Ho Ho O O Ho", "tags": "11101010110010101110000110000110000010011010110111100110111000100001110011112122211211121222111221212222121122212221211121121112211112211221222211111111111111111111111", "positions_angstrom": [[6.349, 6.856, 16.794], [10.032, 1.28, 9.979], [2.999, 8.87, 11.353], [9.895, 1.526, 5.938], [2.53, 2.211, 12.523], [2.95, 8.216, 5.215], [3.122, 8.457, 16.918], [3.954, 6.67, 8.64], [8.115, 1.531, 11.918], [8.431, 1.541, 10.331], [7.539, 0.433, 5.169], [5.524, 9.154, 5.14], [1.971, 7.572, 11.321], [8.316, 4.594, 7.581], [2.006, 0.689, 12.964], [4.426, 3.384, 8.463], [7.124, 7.045, 11.882], [7.295, 4.246, 8.8], [1.883, 2.382, 10.122], [0.412, 2.685, 6.48], [1.203, 8.597, 7.127], [1.874, 0.763, 8.105], [1.94, 2.366, 6.064], [7.342, 5.511, 9.824], [6.34, 6.607, 10.576], [10.326, 4.081, 5.916], [7.068, 9.426, 5.611], [8.041, 10.284, 8.21], [0.317, 2.795, 8.109], [3.567, 9.049, 9.848], [1.74, 3.261, 11.47], [9.375, 7.399, 7.161], [2.1, 6.208, 6.71], [9.219, 7.242, 5.543], [4.06, 9.236, 5.87], [2.875, 1.327, 6.915], [2.043, 10.158, 11.716], [3.12, 4.274, 8.135], [8.546, 5.795, 5.218], [7.622, 2.278, 13.295], [9.423, 8.244, 17.996], [1.636, 7.568, 5.937], [5.93, 7.845, 9.558], [5.764, 4.244, 8.11], [7.806, 2.934, 9.675], [4.388, 4.315, 11.344], [8.265, 1.59, 6.046], [4.49, 8.167, 8.856], [0.778, 7.005, 10.329], [4.56, 3.234, 10.099], [7.747, 0.124, 9.762], [0.289, 7.352, 5.01], [3.415, 0.221, 5.871], [10.313, 6.361, 11.418], [4.149, 8.673, 12.42], [9.588, 9.929, 7.874], [5.113, 7.109, 15.799], [0.383, 3.847, 11.934], [0.556, 0.975, 13.58], [7.849, 1.303, 7.625], [10.303, 8.498, 7.924], [2.657, 5.803, 8.184], [1.44, 6.001, 9.238], [7.112, 9.356, 7.243], [8.732, 4.411, 6.037], [4.313, 8.902, 7.421], [8.168, 8.371, 5.009], [0.87, 1.676, 9.109], [2.748, 4.576, 11.48], [0.029, 8.159, 9.48], [4.19, 2.051, 7.561], [7.878, 3.098, 5.544], [9.821, 6.963, 16.167], [7.712, 2.855, 19.535], [6.803, 2.69, 16.825], [8.563, 1.83, 14.616], [0.865, 4.161, 23.99], [2.372, 3.401, 18.761], [4.366, 4.161, 23.99], [0.866, 9.41, 23.991], [9.618, 1.752, 21.981], [1.11, 8.737, 19.223], [4.807, 3.749, 12.766], [7.866, 9.409, 23.99], [9.55, 1.8, 19.917], [4.166, 4.552, 18.46], [6.142, 7.095, 19.809], [4.368, 9.41, 23.99], [0.814, 4.679, 18.254], [6.117, 9.727, 22.171], [6.115, 1.754, 21.981], [9.618, 9.726, 22.17], [9.632, 0.419, 18.461], [4.482, 5.774, 20.263], [2.791, 1.684, 19.782], [2.616, 8.259, 23.561], [4.363, 6.97, 23.928], [0.965, 0.941, 20.291], [9.617, 3.01, 23.563], [5.145, 10.329, 15.967], [4.367, 5.595, 22.46], [7.869, 4.16, 23.991], [7.869, 6.968, 23.931], [4.368, 1.72, 23.937], [9.42, 6.981, 19.755], [2.616, 4.479, 22.172], [4.382, 0.564, 20.409], [7.803, 8.301, 20.004], [9.618, 4.474, 22.168], [6.117, 3.009, 23.564], [9.618, 8.259, 23.562], [0.528, 8.567, 16.033], [0.867, 6.968, 23.934], [4.368, 0.348, 22.465], [2.611, 7.005, 21.977], [10.227, 3.534, 19.458], [0.868, 1.719, 23.936], [2.917, 0.375, 18.217], [6.181, 1.621, 19.881], [6.895, 1.004, 15.87], [2.618, 1.757, 21.982], [9.557, 5.806, 18.09], [4.516, 9.674, 17.827], [2.617, 3.011, 23.565], [4.716, 2.884, 19.386], [2.7, 6.945, 14.35], [3.012, 6.414, 16.211], [6.118, 4.477, 22.172], [6.118, 7.003, 21.978], [7.997, 9.678, 18.434], [7.888, 0.446, 20.365], [6.206, 0.315, 18.334], [7.845, 5.788, 20.25], [7.868, 0.345, 22.463], [0.866, 5.596, 22.461], [7.757, 6.356, 16.22], [3.974, 4.65, 16.48], [7.867, 1.718, 23.933], [0.868, 0.347, 22.464], [0.746, 5.998, 20.173], [7.869, 5.594, 22.461], [9.62, 7.002, 21.979], [6.117, 8.26, 23.56], [2.618, 9.731, 22.173], [3.152, 0.341, 14.06], [0.186, 2.484, 15.089], [10.106, 3.466, 16.914], [2.659, 5.935, 18.289], [0.877, 9.784, 17.597], [10.42, 4.198, 14.302], [8.069, 10.086, 16.465], [4.577, 8.405, 19.492], [4.087, 8.85, 14.496], [2.677, 7.364, 19.873], [6.002, 5.74, 18.062], [7.629, 3.843, 13.092], [6.439, 8.177, 17.787], [5.012, 5.743, 10.963], [6.229, 1.609, 13.955], [9.799, 6.695, 14.198], [2.106, 2.868, 15.259], [4.09, 2.479, 14.248], [8.555, 5.669, 12.605], [8.054, 4.131, 17.83], [1.015, 5.842, 16.396], [0.742, 0.698, 16.34], [1.152, 5.827, 13.172]]}, "structure_after_r2SCAN": {"cell_angstrom": [10.5, 10.5, 29.0], "elements": "Si O Si O O O O O O Si O O O O Si Si O Si O Si O O O O Si O Si Si O O Si O O Si Si Si O O O Si O Si O O O Si Si Si Si O O O O O O O O O O O Si Si O O Si O O Si O O O O Hf O O O O O O O O O O O Hf Hf Hf O Hf O O O O O Hf Hf O O Hf O Hf O O O Hf O O O O Hf Hf O O Hf O O O O Hf Hf O O Hf Hf O O Hf O O Hf O O O Hf Hf O O O Hf O Hf O Hf O O U O O U O O O Ho Ho O O O O O O O Ho Ho Ho O O Ho", "tags": "11101010110010101110000110000110000010011010110111100110111000100001110011112122211211121222111221212222121122212221211121121112211112211221222211111111111111111111111", "positions_angstrom": [[7.167, 6.647, 16.134], [10.022, 1.277, 9.95], [3.0, 8.706, 11.301], [9.895, 1.526, 5.938], [2.96, 1.923, 12.429], [2.95, 8.216, 5.215], [4.074, 7.903, 16.75], [3.954, 6.67, 8.64], [8.225, 1.677, 11.894], [8.43, 1.586, 10.281], [7.539, 0.433, 5.169], [5.524, 9.154, 5.14], [1.928, 7.428, 11.272], [8.316, 4.594, 7.581], [2.39, 0.483, 13.048], [4.426, 3.384, 8.463], [7.253, 7.107, 11.858], [7.287, 4.287, 8.785], [1.842, 2.33, 10.178], [0.412, 2.685, 6.48], [1.203, 8.597, 7.127], [1.874, 0.763, 8.105], [1.94, 2.366, 6.064], [7.332, 5.596, 9.729], [6.407, 6.648, 10.584], [10.326, 4.081, 5.916], [7.068, 9.426, 5.611], [8.041, 10.284, 8.21], [0.317, 2.795, 8.109], [3.45, 8.995, 9.783], [2.044, 2.984, 11.59], [9.375, 7.399, 7.161], [2.1, 6.208, 6.71], [9.219, 7.242, 5.543], [4.06, 9.236, 5.87], [2.875, 1.327, 6.915], [2.114, 9.958, 11.843], [3.12, 4.274, 8.135], [8.546, 5.795, 5.218], [7.844, 2.522, 13.236], [10.189, 7.929, 17.299], [1.636, 7.568, 5.937], [5.906, 7.896, 9.599], [5.764, 4.244, 8.11], [7.784, 2.969, 9.656], [4.55, 4.284, 11.304], [8.265, 1.59, 6.046], [4.481, 8.166, 8.849], [0.69, 6.851, 10.295], [4.619, 3.186, 10.08], [7.738, 0.152, 9.766], [0.289, 7.352, 5.01], [3.415, 0.221, 5.871], [10.344, 5.999, 11.351], [4.26, 8.482, 12.216], [9.588, 9.929, 7.874], [5.891, 6.809, 15.178], [0.816, 3.42, 12.531], [0.974, 0.879, 13.728], [7.849, 1.303, 7.625], [10.303, 8.498, 7.924], [2.657, 5.803, 8.184], [1.416, 5.918, 9.2], [7.112, 9.356, 7.243], [8.732, 4.411, 6.037], [4.313, 8.902, 7.421], [8.168, 8.371, 5.009], [0.86, 1.667, 9.094], [2.878, 4.406, 11.472], [-0.028, 8.062, 9.486], [4.19, 2.051, 7.561], [7.878, 3.098, 5.544], [10.718, 6.699, 15.724], [8.833, 2.533, 19.077], [7.02, 2.555, 17.051], [8.892, 2.109, 14.512], [1.825, 3.658, 23.303], [3.483, 2.812, 17.762], [5.327, 3.658, 23.303], [1.826, 8.907, 23.303], [10.578, 1.249, 21.294], [1.726, 8.04, 18.79], [5.05, 3.697, 12.676], [8.827, 8.906, 23.302], [10.559, 1.427, 19.271], [5.261, 3.92, 17.823], [7.084, 6.666, 19.206], [5.328, 8.906, 23.303], [1.843, 4.23, 17.796], [7.077, 9.224, 21.483], [7.075, 1.251, 21.294], [10.578, 9.223, 21.482], [10.456, 0.013, 17.871], [5.528, 5.288, 19.579], [3.676, 1.339, 19.192], [3.576, 7.756, 22.874], [5.323, 6.466, 23.241], [1.892, 0.295, 19.607], [10.578, 2.507, 22.876], [5.812, 10.016, 15.635], [5.327, 5.091, 21.773], [8.829, 3.657, 23.304], [8.829, 6.465, 23.244], [5.328, 1.217, 23.25], [10.482, 6.745, 19.115], [3.576, 3.976, 21.485], [5.332, 0.104, 19.657], [8.761, 7.891, 19.393], [10.578, 3.971, 21.481], [7.077, 2.506, 22.876], [10.578, 7.756, 22.874], [1.588, 8.315, 15.64], [1.827, 6.465, 23.247], [5.328, -0.156, 21.778], [3.571, 6.502, 21.289], [11.832, 2.909, 19.199], [1.828, 1.216, 23.249], [3.751, -0.067, 17.732], [7.098, 1.443, 19.226], [7.332, 0.86, 15.755], [3.579, 1.254, 21.295], [10.485, 5.423, 17.593], [5.368, 9.295, 17.592], [3.577, 2.508, 22.878], [5.434, 2.624, 19.413], [3.345, 6.641, 13.992], [3.94, 5.966, 15.716], [7.078, 3.974, 21.485], [7.078, 6.5, 21.291], [8.815, 9.36, 17.852], [8.739, 0.069, 19.68], [7.052, 0.032, 17.772], [8.782, 5.337, 19.534], [8.828, -0.159, 21.776], [1.826, 5.093, 21.773], [8.544, 6.357, 15.365], [4.878, 4.121, 15.758], [8.827, 1.215, 23.245], [1.828, -0.156, 21.776], [1.748, 5.478, 19.524], [8.829, 5.091, 21.774], [10.58, 6.499, 21.291], [7.077, 7.756, 22.873], [3.578, 9.228, 21.486], [3.599, 0.135, 14.046], [0.484, 2.696, 14.671], [10.685, 2.974, 16.77], [3.738, 5.307, 17.745], [1.769, 9.492, 17.238], [10.565, 4.662, 14.624], [8.73, 10.094, 15.934], [5.519, 7.969, 19.152], [4.585, 8.653, 14.262], [3.602, 6.886, 19.165], [6.955, 5.436, 17.326], [7.928, 4.082, 13.048], [7.232, 7.9, 17.215], [5.082, 5.755, 10.98], [6.565, 1.767, 13.995], [10.642, 7.09, 13.797], [2.372, 3.125, 14.88], [4.453, 2.474, 14.229], [8.735, 6.059, 13.017], [8.827, 4.011, 17.582], [1.948, 5.622, 16.065], [1.75, 0.493, 16.202], [1.619, 5.773, 12.934]]}, "notes_on_the_results": {"known_limit": "Where our DFT code holds a lanthanide's 4f shell in the core, it uses pslibrary's PAW files with an added f projector. That projector was set by agreement with VASP, so a repeat in VASP isn't wholly independent. "}, "run_times": ["melt and quench of 2 cells with the learned potential PET-MAD, 64 runs (167 atoms): 2,405 to 5,706 s each on 4 vCPUs (AMD EPYC, Intel Xeon).", "r²SCAN relaxation in our DFT code, 128 runs (167 atoms): 357 to 2,439 s each on 16 vCPUs (AMD EPYC, Intel Xeon).", "HSE06 single point in our DFT code, 4 runs (167 atoms): 671 to 1,507 s each on 16 vCPUs (AMD EPYC, Intel Xeon)."]}